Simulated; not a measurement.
{"material": "amorphous SiO₂/largely crystalline HfO₂ with an oxide layer of 75% Dy and 25% Zr", "family": "dipole layers between amorphous silica and largely crystalline hafnia", "design": {"dopant": "Dy", "codopant": "Zr", "share": 25}, "added_cations_1e14_per_cm2": {"Dy": 5.44, "Zr": 1.81}, "method": "Learned potentials made this structure. NEP89 quenched the two films, and PET-MAD relaxed them, and then, with every mass set to 25 u, melted the middle of the stack at 5000 K, held it at 3200 K for 4.5 ps, cooled it to 1400 K in 9 ps and then to 100 K, and relaxed it. r²SCAN in our DFT code at 500 eV (PAW, Γ point, dipole correction) then relaxed it for up to 12 steps, towards 0.12 eV/Å. Atoms tagged 0 stayed where the potentials put them, and those tagged 2 moved as one body. The undoped stacks' and crystalline oxides' values were calculated beforehand in our DFT code, with the same PAW files. A threshold shift is the vacuum step of a blank, which is the same stack with a layer of HfO₂, less this stack's. The learned potential is poor for open 4f shells, so it melted Y in place of Dy, and only the DFT relaxation tells the two apart. There Dy is trivalent, with its 4f electrons held in the core, so their levels are left out of the gap.", "check_against_measurements": "This method missed its check: for six elements, differences between mean shifts were 0.32 V off, where 0.25 was allowed and predicting no change gives 0.44. That supports a large change's direction, and not its size. The other quantities are unchecked. Measured with Dy alone, in other stacks: about −0.25 V from a 1 nm cap, of which an unknown share reached the interface (Van Elshocht et al., Journal of Vacuum Science and Technology B 27, 209, 2009). No measured shift was compared for Zr.", "limits": "There is no silicon channel, gate metal or fixed charge, and the layer was put at the interface by hand. The potentials have no explicit long-range electrostatics. PET-MAD's energies favour large dipoles more than r²SCAN's do, so it probably exaggerates differences between layers. The slab's free faces can set its gap. The melt's height is fixed by an assumed volume for each oxide, which the added thickness mostly repeats.", "note": "This is one small glass. Its step scatters from glass to glass by 0.6 to 1.2 V, depending on the layer, so only the mean of many is a prediction. A state's shares are as our DFT code divides it among the atoms, and another division would give other shares.", "caution": "Some of these results are doubtful; see the notes after them.", "zero_of_the_shifts": "The blank only adds HfO₂ to HfO₂, which should shift nothing, yet its vacuum step lies 0.26 ± 0.05 V from that of the stack with no layer, for an unknown cause. So the zero of these shifts is unsure by about that much, and those from the blank were mostly more negative than the measured ones.", "threshold_shift_of_all_cells_V": {"mean": -0.361, "standard_error": 0.074, "cells": 127, "mean_from_the_stack_with_no_layer": -0.1}, "r2SCAN": {"vacuum_step_hafnia_less_silica_eV": -1.355, "slab_gap_eV": 4.282, "highest_filled_state_shares": {"Si": 0.0, "O": 0.95, "Hf": 0.02, "Dy": 0.03, "Zr": 0.0}, "lowest_empty_state_shares": {"Si": 0.0, "O": 0.39, "Hf": 0.61, "Dy": 0.01, "Zr": 0.0}, "threshold_shift_V": -0.562, "largest_force_left_eV_per_angstrom": 0.392, "dopants": {"Dy": {"effective_coordination_number": 5.25, "oxygen_bond_angstrom": 2.265, "share_of_its_oxygens_on_Si": 0.26, "share_of_its_oxygens_on_Hf": 0.78}, "Zr": {"effective_coordination_number": 4.1, "oxygen_bond_angstrom": 1.996, "share_of_its_oxygens_on_Si": 0.78, "share_of_its_oxygens_on_Hf": 0.22}}, "Si_O_Si_bridges": 40, "oxygens_on_one_Si": 16, "O_O_bonds": 0}, "structure_from_the_learned_potentials": {"cell_angstrom": [10.5, 10.5, 29.0], "elements": "Si Si O O Si O Si O O O O O Si O O O Si O O O O Si O O Si O O O O O Si O O O O O O Si O O Si O O O Si O O O O O O Si O Si O O O Si O Si Si O Si Si Si Si Si O Si O Si O O O O Hf O Hf O O Hf O O Hf Hf Hf O Hf Hf O Hf O O O O O O O O Hf Hf O O O Hf Hf O Hf O O O O O Hf O O Hf Hf O O O Hf O O O O O Hf O O O Hf Hf O O O O Hf Hf Hf O O O O Dy O Dy Zr Dy O O O Dy O Zr O O O Dy O O O O O Dy", "tags": "111011001010100101001111001110011000111011100111001000000111101000000110222122221111121121111222212122212212221121122211112111211122212211212121111111111111111111111", "positions_angstrom": [[0.732, 8.042, 10.509], [9.71, 4.874, 12.358], [9.76, 7.795, 9.78], [8.092, 8.083, 7.662], [0.232, 2.864, 9.004], [9.382, 5.526, 13.816], [3.524, 4.917, 7.687], [3.116, 3.634, 6.743], [9.514, 3.285, 12.288], [4.098, 6.416, 5.196], [4.074, 3.097, 11.32], [0.769, 2.7, 5.766], [0.215, 0.271, 18.764], [2.774, 8.664, 6.166], [2.64, 6.227, 7.328], [7.669, 1.474, 9.578], [5.498, 5.743, 5.828], [0.637, 4.189, 9.835], [1.29, 6.825, 5.24], [4.812, 10.078, 5.76], [4.465, 8.716, 10.347], [5.14, 4.267, 11.82], [0.448, 9.182, 14.821], [3.483, 0.608, 10.616], [6.309, 0.128, 5.954], [5.06, 5.32, 7.334], [5.782, 8.4, 12.703], [4.111, 5.518, 12.044], [3.405, 4.63, 9.241], [6.863, 2.955, 7.397], [2.055, 2.389, 6.723], [5.136, 2.009, 9.101], [9.644, 7.231, 15.55], [10.346, 6.828, 7.581], [1.585, 2.335, 8.281], [8.13, 5.674, 8.675], [1.746, 6.812, 10.23], [7.339, 0.693, 10.963], [5.94, 1.356, 11.487], [6.619, 6.899, 5.772], [9.965, 1.802, 11.745], [5.83, 0.452, 14.001], [6.621, 7.075, 10.5], [3.594, 10.123, 8.195], [2.75, 7.057, 5.935], [8.684, 5.534, 11.266], [6.317, 4.525, 10.684], [6.994, 9.632, 10.709], [6.418, 1.572, 5.195], [9.166, 7.465, 5.34], [8.599, 0.888, 11.932], [3.431, 10.082, 6.588], [10.021, 4.987, 5.829], [7.791, 7.989, 6.054], [2.642, 0.963, 6.225], [6.151, 4.342, 5.22], [6.517, 0.387, 7.539], [6.007, 9.363, 14.149], [1.729, 9.266, 9.98], [3.279, 9.734, 9.755], [4.619, 1.739, 10.605], [9.66, 3.036, 7.75], [7.423, 5.661, 10.254], [9.029, 7.041, 8.501], [10.364, 6.546, 5.97], [6.956, 3.012, 5.764], [6.589, 1.735, 8.424], [8.534, 3.008, 5.368], [9.867, 3.431, 6.175], [10.262, 1.813, 10.142], [5.937, 8.454, 11.031], [7.341, 9.453, 5.501], [5.965, 7.358, 23.799], [8.357, 9.107, 21.792], [3.157, 0.357, 23.747], [9.12, 9.161, 15.871], [5.636, 2.108, 21.988], [9.774, 0.354, 22.277], [5.964, 0.358, 23.8], [3.108, 9.108, 21.79], [8.244, 5.652, 19.599], [6.898, 9.026, 17.735], [9.619, 4.033, 20.197], [5.851, 7.206, 17.61], [0.463, 7.217, 13.832], [7.109, 9.107, 23.377], [4.264, 8.944, 17.886], [7.256, 2.23, 19.951], [4.523, 7.358, 22.273], [0.389, 8.165, 12.098], [3.101, 8.874, 19.655], [4.21, 3.94, 20.24], [4.323, 7.383, 20.198], [5.636, 5.607, 21.987], [3.107, 2.108, 21.79], [0.715, 0.354, 23.803], [3.107, 5.611, 21.79], [7.355, 5.702, 17.622], [8.405, 3.858, 23.751], [8.526, 1.819, 16.543], [1.86, 5.604, 23.378], [5.964, 3.858, 23.801], [0.385, 9.106, 21.99], [2.388, 7.141, 14.268], [7.11, 5.607, 23.378], [1.86, 2.105, 23.377], [6.91, 0.156, 19.723], [7.109, 2.106, 23.378], [0.715, 3.855, 23.805], [3.156, 3.857, 23.746], [9.512, 7.353, 20.153], [1.327, 9.565, 18.799], [8.357, 2.108, 21.793], [0.411, 7.337, 18.375], [6.977, 7.27, 19.589], [3.157, 7.358, 23.749], [9.773, 7.355, 22.278], [4.524, 3.858, 22.273], [4.062, 0.191, 19.919], [8.604, 2.325, 18.532], [5.597, 6.344, 15.842], [3.224, 5.623, 19.68], [0.385, 5.605, 21.991], [1.007, 1.701, 18.967], [7.39, 3.394, 15.754], [6.639, 1.016, 16.639], [0.384, 2.106, 21.992], [5.636, 0.081, 18.142], [1.825, 7.158, 19.8], [1.946, 4.19, 18.871], [0.717, 7.355, 23.802], [1.862, 9.104, 23.376], [9.773, 3.855, 22.278], [9.345, 8.545, 17.891], [8.406, 7.358, 23.752], [8.406, 0.356, 23.75], [4.526, 5.757, 18.174], [8.141, 8.925, 19.546], [4.524, 0.359, 22.274], [0.078, 3.549, 18.52], [5.635, 9.108, 21.987], [9.664, 0.041, 20.001], [8.357, 5.609, 21.792], [6.886, 4.142, 19.716], [4.504, 6.67, 14.008], [9.058, 0.658, 15.046], [5.746, 4.037, 17.524], [2.204, 5.05, 10.752], [0.762, 0.893, 14.713], [5.456, 2.105, 18.758], [9.986, 0.369, 17.292], [4.618, 3.014, 15.959], [2.724, 8.912, 15.91], [4.719, 8.729, 14.92], [5.863, 2.359, 14.715], [9.905, 5.54, 18.107], [2.472, 0.476, 15.819], [7.415, 8.915, 14.817], [3.179, 2.228, 19.534], [0.777, 5.382, 12.343], [0.68, 1.313, 12.64], [10.045, 3.305, 16.522], [5.734, 3.834, 13.267], [1.767, 7.359, 17.059], [8.835, 5.224, 15.954]]}, "structure_after_r2SCAN": {"cell_angstrom": [10.5, 10.5, 29.0], "elements": "Si Si O O Si O Si O O O O O Si O O O Si O O O O Si O O Si O O O O O Si O O O O O O Si O O Si O O O Si O O O O O O Si O Si O O O Si O Si Si O Si Si Si Si Si O Si O Si O O O O Hf O Hf O O Hf O O Hf Hf Hf O Hf Hf O Hf O O O O O O O O Hf Hf O O O Hf Hf O Hf O O O O O Hf O O Hf Hf O O O Hf O O O O O Hf O O O Hf Hf O O O O Hf Hf Hf O O O O Dy O Dy Zr Dy O O O Dy O Zr O O O Dy O O O O O Dy", "tags": "111011001010100101001111001110011000111011100111001000000111101000000110222122221111121121111222212122212212221121122211112111211122212211212121111111111111111111111", "positions_angstrom": [[0.655, 8.078, 10.49], [9.515, 4.774, 12.221], [9.683, 7.846, 9.774], [8.092, 8.083, 7.662], [0.206, 2.798, 9.004], [9.145, 5.412, 13.665], [3.524, 4.917, 7.687], [3.116, 3.634, 6.743], [9.34, 3.187, 12.152], [4.098, 6.416, 5.196], [3.992, 3.076, 11.283], [0.769, 2.7, 5.766], [-0.374, -0.296, 18.514], [2.774, 8.664, 6.166], [2.64, 6.227, 7.328], [7.638, 1.497, 9.607], [5.498, 5.743, 5.828], [0.5, 4.162, 9.796], [1.29, 6.825, 5.24], [4.812, 10.078, 5.76], [4.32, 8.614, 10.254], [4.975, 4.396, 11.539], [0.319, 8.867, 14.732], [3.517, 0.551, 10.639], [6.309, 0.128, 5.954], [5.06, 5.32, 7.334], [5.655, 8.202, 12.543], [3.888, 5.574, 11.768], [3.331, 4.594, 9.224], [6.863, 2.955, 7.397], [2.055, 2.389, 6.723], [5.12, 1.988, 9.083], [9.725, 6.767, 15.647], [10.346, 6.828, 7.581], [1.585, 2.335, 8.281], [8.13, 5.674, 8.675], [1.622, 6.849, 10.09], [7.266, 0.689, 10.965], [5.924, 1.521, 11.524], [6.619, 6.899, 5.772], [9.917, 1.703, 11.754], [5.941, 0.204, 13.72], [6.558, 7.116, 10.309], [3.594, 10.123, 8.195], [2.75, 7.057, 5.935], [8.478, 5.472, 11.196], [6.117, 4.577, 10.38], [6.731, 9.706, 10.663], [6.418, 1.572, 5.195], [9.166, 7.465, 5.34], [8.557, 0.764, 11.885], [3.431, 10.082, 6.588], [10.021, 4.987, 5.829], [7.791, 7.989, 6.054], [2.642, 0.963, 6.225], [6.151, 4.342, 5.22], [6.517, 0.387, 7.539], [5.888, 9.116, 13.994], [1.652, 9.318, 9.983], [3.214, 9.716, 9.729], [4.574, 1.745, 10.566], [9.66, 3.036, 7.75], [7.298, 5.674, 10.12], [9.029, 7.041, 8.501], [10.364, 6.546, 5.97], [6.956, 3.012, 5.764], [6.589, 1.735, 8.424], [8.534, 3.008, 5.368], [9.867, 3.431, 6.175], [10.329, 1.715, 10.165], [5.796, 8.406, 10.915], [7.341, 9.453, 5.501], [5.37, 6.646, 23.355], [7.762, 8.395, 21.348], [2.562, -0.354, 23.303], [8.922, 8.738, 15.647], [5.041, 1.396, 21.544], [9.179, -0.358, 21.833], [5.369, -0.353, 23.355], [2.513, 8.397, 21.346], [7.723, 4.931, 19.194], [6.323, 8.304, 17.551], [9.085, 3.349, 19.761], [5.199, 6.566, 17.573], [0.344, 6.959, 13.728], [6.514, 8.395, 22.933], [3.837, 8.301, 17.51], [6.787, 1.57, 19.478], [3.928, 6.646, 21.828], [0.347, 8.095, 12.074], [2.471, 8.124, 19.117], [3.6, 3.202, 19.817], [3.789, 6.655, 19.633], [5.041, 4.895, 21.543], [2.512, 1.397, 21.346], [0.12, -0.357, 23.359], [2.512, 4.899, 21.346], [6.882, 4.993, 17.256], [7.81, 3.147, 23.307], [8.012, 1.25, 16.069], [1.265, 4.893, 22.933], [5.369, 3.147, 23.357], [-0.21, 8.395, 21.545], [2.226, 6.827, 14.167], [6.515, 4.895, 22.934], [1.265, 1.394, 22.933], [6.32, -0.467, 19.417], [6.514, 1.395, 22.934], [0.12, 3.144, 23.361], [2.56, 3.146, 23.302], [8.976, 6.68, 19.692], [0.645, 8.98, 18.716], [7.762, 1.397, 21.349], [-0.145, 6.782, 17.964], [6.45, 6.527, 19.31], [2.562, 6.646, 23.304], [9.178, 6.644, 21.834], [3.929, 3.147, 21.829], [3.497, -0.536, 19.48], [8.088, 1.838, 18.008], [5.128, 5.971, 15.675], [2.631, 4.871, 19.236], [-0.21, 4.894, 21.547], [0.407, 1.114, 18.754], [7.053, 2.873, 15.224], [6.39, 0.234, 16.443], [-0.211, 1.394, 21.548], [5.121, -0.57, 17.801], [1.199, 6.381, 19.444], [1.463, 3.482, 18.3], [0.122, 6.644, 23.358], [1.266, 8.393, 22.932], [9.178, 3.144, 21.834], [8.828, 8.116, 17.616], [7.811, 6.646, 23.308], [7.811, -0.356, 23.306], [3.966, 4.911, 17.742], [7.542, 8.27, 19.212], [3.929, -0.353, 21.83], [-0.408, 2.909, 18.087], [5.04, 8.397, 21.543], [8.945, -0.477, 19.625], [7.762, 4.898, 21.348], [6.32, 3.46, 19.35], [4.375, 6.511, 13.823], [8.843, 0.128, 14.696], [5.279, 3.383, 17.036], [2.041, 5.104, 10.648], [0.495, 0.739, 14.914], [4.933, 1.475, 18.253], [9.587, -0.127, 16.96], [4.342, 2.596, 15.158], [2.472, 8.6, 15.72], [4.501, 8.622, 14.694], [5.644, 2.24, 13.896], [9.463, 4.911, 17.703], [2.153, 0.154, 16.188], [7.218, 8.414, 14.628], [2.646, 1.478, 19.023], [0.581, 5.305, 12.233], [0.514, 1.262, 12.815], [9.724, 2.672, 16.05], [5.656, 4.147, 12.98], [1.586, 7.2, 17.127], [8.496, 4.743, 15.67]]}, "notes_on_the_results": {"known_limit": "Where our DFT code holds a lanthanide's 4f shell in the core, it uses pslibrary's PAW files with an added f projector. That projector was set by agreement with VASP, so a repeat in VASP isn't wholly independent. "}, "run_times": ["melt and quench of 2 cells with the learned potential PET-MAD, 64 runs (165 atoms): 3,005 to 5,240 s each on 4 vCPUs (AMD EPYC).", "r²SCAN relaxation in our DFT code, 128 runs (165 atoms): 149 to 958 s each on 16 vCPUs (AMD EPYC, Intel Xeon).", "HSE06 single point in our DFT code, 4 runs (165 atoms): 611 to 1,019 s each on 16 vCPUs (AMD EPYC, Intel Xeon)."]}